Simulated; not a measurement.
{"formula": "CuNb13O33", "space_group": "C2/m", "property": "surface energy and band edges", "of": {"face": "(1 0 0)", "termination": "half a plane of O, with Nb at 0.57 Å, O at 1.16 Å, half a plane of O at 1.56 Å, NbO at 2.13 Å, O at 2.76 Å, half a plane of O at 3.12 Å and NbO2 at 3.70 Å beneath it as cut"}, "method": {"name": "r²SCAN on a slab, with HSE06 for the band edges that are marked so", "program": "dft", "known_error": "In our tests on ten faces, ionisation energies were on average 0.4 eV off in HSE06 and 0.8 in r²SCAN, and up to 1.1 and 1.7 too low (MgO), and seven faces' affinities 0.3 and 0.4 eV off on average, and up to 0.9 and 1.2; the surface energy is untested."}, "notes": ["The cut isn't flat, but goes round some atoms.", "The cut breaks 20.3 Nb–O (2.26 to 2.45 Å) bonds per nm², for the two new faces together.", "The slab is bare and stoichiometric. A learned potential (PET-OMat) chose its cut and starting positions, from which r²SCAN relaxed it, with its middle held. A reconstruction may have been missed.", "The remaining notes are on the crystal's structure and ground state.", "r²SCAN binds monovalent Cu in oxides too weakly against divalent Cu and the metal, by about 0.1 eV for each Cu atom in our test against measurement. So it makes Cu₂O unstable against CuO and Cu, though the real one is stable.", "r²SCAN puts Cu's and Ag's filled d levels too high, so such a compound's gap is typically 0.8 to 1.5 eV too narrow, and can close."], "structure": {"cell": {"a": 22.619, "b": 3.811, "c": 15.502, "beta": 91.55}, "sites": [["Cu", "2a", 0, 0, 0], ["Nb", "2c", 0, 0, 0.5], ["Nb", "4i", 0.0694, 0, 0.7285], ["Nb", "4i", 0.088, 0, 0.1805], ["Nb", "4i", 0.1389, 0, 0.9665], ["Nb", "4i", 0.156, 0, 0.4082], ["Nb", "4i", 0.2242, 0, 0.6384], ["Nb", "4i", 0.2927, 0, 0.8726], ["O", "2d", 0, 0.5, 0.5], ["O", "4i", 0.0125, 0, 0.2116], ["O", "4i", 0.0345, 0, 0.6198], ["O", "4i", 0.0731, 0, 0.0486], ["O", "4i", 0.0825, 0, 0.4531], ["O", "4i", 0.102, 0, 0.8649], ["O", "4i", 0.129, 0, 0.2896], ["O", "4i", 0.1526, 0, 0.6931], ["O", "4i", 0.1821, 0, 0.113], ["O", "4i", 0.1959, 0, 0.5267], ["O", "4i", 0.2235, 0, 0.9307], ["O", "4i", 0.2512, 0, 0.3624], ["O", "4i", 0.2664, 0, 0.7637], ["O", "4i", 0.3201, 0, 0.5989], ["O", "4i", 0.3456, 0, 0.0028], ["O", "4i", 0.3884, 0, 0.8336], ["O", "4i", 0.4294, 0, 0.2536]], "relaxed_in": "r²SCAN", "starting_structure": "a measured one from the Crystallography Open Database", "slab": {"atoms": 94, "thickness_A": 22.6, "surface_cell": {"a": 3.81, "b": 15.5, "gamma": 90.0}}}, "values": {"surface_energy_J_per_m2": 1.01, "ionisation_energy_eV": 4.98, "electron_affinity_eV": 3.94, "ionisation_energy_hse06_eV": 5.62, "electron_affinity_hse06_eV": 3.64, "gap_at_face_eV": 1.04, "tensile_surface_stress_averaged_over_directions_N_per_m": 3.3, "outer_atoms_move_out_from_slab_middle_A": {"O": 0.13}}, "ground_state": {"method": "r²SCAN", "program": "dft", "energy_above_hull_meV_per_atom": 3, "magnetic_order": "none"}, "run_times": {"this_property": ["The learned potential PET-OMat, first guess at the structure, which DFT may not use (47 atoms): 16 s on 4 vCPUs (AMD EPYC).", "The learned potential PET-OMat, screening and relaxations of candidate slabs, 4 runs: from 5.6 min (at most 128 atoms, 1 face) to 13 min (at most 128 atoms, 8 faces) on 16 vCPUs (AMD EPYC), summing to 38 min.", "r²SCAN relaxation in a fixed cell, 6 runs (cell with vacuum): from 42 s (47 atoms, 10 k-points, 9 steps) to 4.8 min (94 atoms, 20 k-points, 9 steps) on 16 vCPUs (AMD EPYC), summing to 14 min.", "r²SCAN single point, 15 runs: from 17 s (47 atoms, 24 k-points) to 10 min (94 atoms, 75 k-points, cell with vacuum) on 16 vCPUs (AMD EPYC), summing to 37 min.", "r²SCAN single point (47 atoms, 4 k-points, cell with vacuum): 40 s on 4 vCPUs (AMD EPYC).", "r²SCAN single point with band energies, 4 runs: from 13 s (47 atoms, 40 k-points, bands at 1 k-point) to 5.3 min (188 atoms, 16 k-points, bands at 15 k-points, cell with vacuum) on 16 vCPUs (AMD EPYC), summing to 7.2 min.", "HSE06 single point with band energies (47 atoms, 20 k-points, bands at 3 k-points): 79 s on 32 vCPUs (AMD EPYC).", "HSE06 single point (47 atoms, 4 k-points, cell with vacuum): 11 min on 16 vCPUs (AMD EPYC).", "HSE06 single point (94 atoms, 5 k-points, cell with vacuum): 24 min on 32 vCPUs (AMD EPYC).", "Together these used 42 vCPU-hours.", "These runs were for 5 cuts of its faces together."]}}